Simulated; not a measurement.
{"formula": "Sc5Zr", "space_group": "Amm2", "property": "relaxed structure and formation energy", "method": {"name": "r²SCAN", "program": "dft", "known_error": "On alloys and other crystals with few anions or none in our tests, it missed measured formation enthalpies by 0.05 eV per atom and volumes by 1.5% on average. Its competing phases and elements may have used any of our builds. Put on one zero, their energies agreed within 0.13 meV per atom in nine of ten, but about one magnetic run in fifty ended in another state."}, "notes": ["A learned potential took the relaxation's first steps, and DFT finished it. No distortion of lower symmetry was looked for, except any that an order of spins or orbitals brings, so the crystal may be unstable against one.", "The hull is built from a list of measured and predicted phases of these elements, in the same method. Most of those were relaxed by a learned potential and then loosely by DFT, which in a few left the potential's cell as it was.", "In our tests the cohesive energies of 22 transition metals missed by 0.4 eV per atom on average, and a compound carries its elements' errors in proportion.", "The states at the Fermi level are averaged over about 0.1 eV.", "A label such as Sc1 counts that element's sites, in the structure's order.", "The formation energy is relative to hcp Sc (ferromagnetic in r²SCAN, unlike the real metal; the moments lower that metal by about 40 meV per Sc atom) and ω-Zr (lower in r²SCAN than its usual form).", "r²SCAN can give a metal moments that are too large, or that the real one lacks, and can choose the wrong order."], "caution": "Some of these results are doubtful; see the notes after them.", "values": {"formation_energy_eV_per_atom": 0.015, "energy_above_hull_meV_per_atom": 19, "cohesive_energy_eV_per_atom": 4.29, "band_gap_eV": 0.0, "states_at_fermi_level_per_eV_per_atom": 1.12, "unenhanced_sommerfeld_coefficient_mJ_per_K2_per_mol_of_atoms": 2.64, "density_g_per_cm3": 3.57, "volume_Å3_per_atom": 24.53, "magnetic_order": "ferrimagnetic", "kind_of_order_is_decided_in_this_method": false, "net_moment_μB_per_formula_unit": 0.26, "dimensions_of_bonding": 3, "is_polar": true, "nearest_neighbours_Å": {"Sc–Zr": 3.22, "Sc–Sc": 3.23}, "neighbours": {"Sc1": "4 Zr at 3.22 Å and 8 Sc at 3.23 to 3.33 Å [anticuboctahedron]", "Sc2": "12 Sc at 3.24 to 3.33 Å [anticuboctahedron]", "Sc3": "2 Zr at 3.23 Å and 10 Sc at 3.23 to 3.31 Å [anticuboctahedron]", "Sc4": "10 Sc at 3.23 to 3.35 Å and 2 Zr at 3.29 Å [anticuboctahedron]", "Sc5": "10 Sc at 3.23 to 3.35 Å and 2 Zr at 3.24 Å [anticuboctahedron]", "Zr": "10 Sc at 3.22 to 3.29 Å and 2 Zr at 3.29 Å [anticuboctahedron]"}, "lowest_mixture_of_other_formulas": [{"formula": "Sc", "share_of_atoms": 0.812}, {"formula": "ScZr8", "space_group": "P6/mmm", "share_of_atoms": 0.188, "formation_energy_eV_per_atom": -0.02, "structure_is_by_analogy": true}], "energy_above_that_mixture_meV_per_atom": 19}, "structure": {"cell": {"a": 5.229, "b": 3.288, "c": 17.123}, "sites": [["Sc", "2a", 0, 0, 0], ["Sc", "2a", 0, 0, 0.331], ["Sc", "2a", 0, 0, 0.6631], ["Sc", "2b", 0.5, 0, 0.2189], ["Sc", "2b", 0.5, 0, 0.8896], ["Zr", "2b", 0.5, 0, 0.5527]], "relaxed_in": "r²SCAN", "before_relaxation": {"source": "a calculated one from the Alexandria database", "space_group": "Amm2", "cell": {"a": 5.151, "b": 3.281, "c": 17.151}, "sites": [["Sc", "2a", 0, 0, 0], ["Sc", "2a", 0, 0, 0.331], ["Sc", "2a", 0, 0, 0.6644], ["Sc", "2b", 0.5, 0, 0.2186], ["Sc", "2b", 0.5, 0, 0.8908], ["Zr", "2b", 0.5, 0, 0.5526]]}}, "notes_on_the_results": {"notes": ["Another structure of this formula, one from Alexandria in space group Cm, lies 10 meV per atom below the crystal. That structure has a formation energy of 0.005 eV per atom and 24.6 Å³ per atom, and is listed with 6 atoms in its primitive cell. On its own mesh of k-points, that structure's gap is zero in r²SCAN.", "The magnetic order is undecided, since the lowest states are too close to rank with confidence."]}, "run_times": {"relaxation_and_ground_state": ["The learned potential PET-MAD, first guess at the structure, which DFT may not use (6 atoms): 13 s on 4 vCPUs (AMD EPYC).", "r²SCAN single point, 17 runs (6 atoms): from 12 s (288 k-points, light settings) to 48 s (288 k-points, spin-polarised, light settings) on 4 vCPUs, summing to 9.0 min.", "r²SCAN single point, 21 runs (spin-polarised): from 12 s (12 atoms, 144 k-points, light settings) to 76 s (12 atoms, 432 k-points) on 16 vCPUs, summing to 12 min.", "r²SCAN relaxation, 3 runs (spin-polarised): from 21 s (6 atoms, 288 k-points, 5 steps) to 57 s (12 atoms, 144 k-points, 6 steps) on 16 vCPUs (AMD EPYC), summing to 2.2 min.", "r²SCAN single point, 7 runs (12 atoms, 144 k-points, spin-polarised, light settings): 1.7 to 6.2 min each on 16 vCPUs (AMD EPYC), summing to 29 min.", "r²SCAN single point, with its SCF unconverged (12 atoms, 144 k-points, spin-polarised, light settings): 5.8 min on 16 vCPUs (AMD EPYC).", "r²SCAN single point with band energies (12 atoms, 432 k-points, bands at 146 k-points, spin-polarised): 96 s on 16 vCPUs (AMD EPYC).", "Together these used 14 vCPU-hours."]}}